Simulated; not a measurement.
{"property": "capture of carriers at a defect's level", "host": "silicon", "formula": "Si", "space_group": "Fd-3m", "defect": "Au on a site of Si next to an interstitial O", "symbol": "Au_Si–O_i", "level": "(0/-1)", "series": ["Capture at the levels of Au_Si–O_i in silicon", "Capture at the (0/-1) level of Au_Si in silicon, alone and with a neighbouring defect", "Capture at the (0/-1) level of O_i in silicon, alone and with a neighbouring defect"], "method": "Every value is calculated by DFT, and not measured, in our plane-wave PAW DFT code. Each is under its method's name: the screened hybrid HSE06; DD-r²SCAN, which is r²SCAN with a share of 1/ε∞ = 0.089 of unscreened exact exchange; the middle-range hybrid HISS; or plain r²SCAN, whose gap is too narrow. The cell has 216 sites, on r²SCAN's lattice, with a shifted 2×2×2 k-mesh and smooth cutoffs centred on 510 eV (HSE06 and HISS) and 540 eV (DD-r²SCAN and r²SCAN). Each charge's start came from a search of many sites, shapes and spins in r²SCAN and HSE06, on an earlier build. HSE06 relaxed those starts. To find two states that a downhill path joins, one charge's structure is then given the other charge and relaxed. Each method relaxed both states at those spins, and followed each along the line through the minima, with closed shells kept unpolarised. Lower electronic states were searched for at both minima's structures, and not at the other points. The points take a looser SCF tolerance than the default, which moved a test's energy by under 0.2 meV. Where the carrier leaves its orbital on the defect, the difference of the two curves is extended as a straight line. Levels have Kumagai and Oba's correction (Phys. Rev. B 89, 195205), and count from that method's own band edges. Cross-sections follow Alkauskas, Yan and Van de Walle (Phys. Rev. B 90, 075202), on each method's anharmonic curves. All take HSE06's electron–phonon coupling with the bands within 26 meV of the edge, uncorrected for the cell's charge, and a point charge's Sommerfeld factor at HSE06's harmonic mean mass. That analysis is by our own code. There is no spin–orbit coupling, dispersion term, vibrational entropy or narrowing of the gap by vibrations.", "lab_check": {"result": "This kind missed most of the marks that were set before it was compared with measurements. Only its levels passed. The figures are HSE06's, mostly for Si, Ge and GaN, and no gate oxide or silicon nitride was checked.", "levels": "Passed in HSE06 and DD-r²SCAN, and missed in the other two. 55 of 57 were found, and missed by 0.13 eV on average (10% of the gap), and by up to 0.67. DD-r²SCAN's missed by 0.13, HISS's by 0.18 and r²SCAN's by 0.28. Differences within a host missed by 0.14 eV, which is 90% of their mean size, though those over 0.2 eV had the right sign in 93% of pairs. The only three in oxides (Ga₂O₃ and ZnO) were all about 0.4 eV too shallow (34 to 71% of their depth). HSE06's gaps of GaN and AlN are 8% too narrow, and the other hybrids' 5 to 16% too wide. Oxides' gaps may be further off.", "relaxation_energies": "Missed. 20 were too large by 0.17 eV on average (53% of the measured mean), as an offset and not a factor, and the other hybrids' were larger still. In GaN about 0.07 eV of that comes from how the measured ones are defined. Changes within a host were good to 28%, and those over 0.1 eV had the right sign in 96% of pairs. Ten phonon energies were 37% too low, largely as they leave out the ions beyond the cell.", "light": "Missed. All 16 energies were too low, by 0.45 eV on average (17%; DD-r²SCAN's missed by 12% and HISS's by 11%) and by up to 1.3 in ZnO, though changes over 0.2 eV within a host all had the right sign. Ten widths in GaN were within 11% on average, but their order was unreliable.", "cross_sections": "Missed badly. 30 of 44 got a value. The 16 that release under three times their relaxation energy were off by a median factor of 10, and by up to 10⁵. The other 14 were off by a median factor of about 6,000, and by up to 10¹⁰ or more, nearly all too low, as were all 7 at attractive centres.", "barriers": "Missed. The cross-sections' own had a value for only 11, which missed by 0.02 eV on average, or as much as their size. Of the 16 classical barriers on the curves, 8 were under 0.1 eV, and the rest were 0.12 to 2.3 eV. So a high barrier or a small cross-section here doesn't show that the real capture is slow."}, "known_error": "A random sample, of 69 levels of 25 defects, was repeated in HSE06 in a cell about twice as large, at one k-point. In gaps over 2 eV the levels moved by 0.3% of the gap on average, the relaxation energies by 1.5% of their mean and the barriers by 5% of theirs. In narrower gaps those were 1.3%, 7% and 27%, the last mostly in a few cases. Cross-sections typically moved under twofold, but at worst by over 10⁵ (in Ge). By the later, fuller set of those repeats, about one in nine distances between the minima, and one in seven Huang–Rhys factors, moved by 10% or more. Searching 26 crossings in all coordinates changed their barriers by about 20% of their mean, and lowered 5 by over 0.1 eV. In a small cell, VASP's HSE06 repeated 172 sums of the two relaxation energies to 0.3% of their mean in the wider gaps, and to 0.5% in the narrower. In one more it ended in another electronic state, and was 55% higher. A barrier that rests on an extended curve is rough. Searching 61 defects again, with three times the random moves, found a lower state at 7 of their 183 stable charges (4%).", "definitions": "Q is the mass-weighted distance along the straight line from the higher charge's minimum (x = 0) to the lower's (x = 1). A charge's relaxation energy is its energy at the other's structure above its own minimum. Its phonon energy is from the cell's curvature along Q about that minimum, and its Huang–Rhys factor counts the phonons in its relaxation. A barrier on the curves is the least classical energy at which the two states meet, with the carrier at its band's edge. Tunnelling or a crossing off the line can make a real activation energy far lower, and a repulsive centre's field adds to it. Marcus's is (released − λ)²/4λ, for the mean relaxation energy λ, where the two are within twofold. A capture is inverted if it releases more than the final charge's relaxation energy. Light's energies are vertical ones, between the level and that band's edge. They're given where they lie in the gap and both charges keep the carrier on the defect, and don't show that it glows. A width is at half height, for a Gaussian. It takes one vibration along the line for all those in the cell, and so is narrower than they would give wherever soft and stiff ones both take part. A cross-section is for direct capture by many phonons alone, into one final structure, and is the coefficient over √(3kT/m), with the density-of-states mass. It leaves out capture through excited or hydrogen-like states, other vibrations, Auger capture and light, so a real one can be far larger. The carrier is taken to be in its band, though many oxides trap holes by themselves. A host's atom between the sites, with an empty site beside it, has sometimes just swung aside by about 1 Å, with its bonds whole. A small v is a vacancy.", "notes_with_values_in_HSE06_unless_they_name_another_method": ["Some of these results are doubtful; see the notes after them."], "band_gap_eV": {"HSE06": 1.14, "DD-r²SCAN": 1.15, "HISS": 1.42, "r²SCAN": 0.77}, "level_above_valence_band_eV": {"HSE06": 0.71, "DD-r²SCAN": 0.71, "HISS": 0.87, "r²SCAN": 0.54}, "distance_between_the_minima_u½Å": {"HSE06": 1.81, "DD-r²SCAN": 1.73, "HISS": 1.76, "r²SCAN": 1.65}, "longest_move_of_an_atom_Å": {"HSE06": 0.1, "DD-r²SCAN": 0.09, "HISS": 0.09, "r²SCAN": 0.09}, "states": [{"charge": 0, "net_spin_μB": 1, "structure_in_HSE06": "One O lies between the sites, with 2 Si at 1.62 to 1.63 Å. One Au lies on a 4-fold site of Si, with 4 Si at 2.37 to 2.43 Å and 1 O at 2.86 Å. Those two atoms are 2.86 Å apart. Of the host's other atoms, these have drawn apart: Si–Si from 2.36 to 3.21 Å.", "relaxation_energy_eV": {"HSE06": 0.13, "DD-r²SCAN": 0.12, "HISS": 0.15, "r²SCAN": 0.11}, "phonon_energy_meV": {"HSE06": 18, "DD-r²SCAN": 19, "HISS": 20, "r²SCAN": 18}, "Huang_Rhys_factor": {"HSE06": 7.2, "DD-r²SCAN": 6.6, "HISS": 7.3, "r²SCAN": 5.8}}, {"charge": -1, "net_spin_μB": 0, "structure_in_HSE06": "One O lies between the sites, with 2 Si at 1.62 Å. One Au lies on a 4-fold site of Si, with 4 Si at 2.36 to 2.39 Å and 1 O at 2.88 Å. Those two atoms are 2.88 Å apart. Of the host's other atoms, these have drawn apart: Si–Si from 2.36 to 3.22 Å.", "relaxation_energy_eV": {"HSE06": 0.13, "DD-r²SCAN": 0.12, "HISS": 0.14, "r²SCAN": 0.1}, "phonon_energy_meV": {"HSE06": 18, "DD-r²SCAN": 18, "HISS": 19, "r²SCAN": 18}, "Huang_Rhys_factor": {"HSE06": 7.0, "DD-r²SCAN": 6.5, "HISS": 7.1, "r²SCAN": 5.8}}], "electron_capture": {"reaction": "Au_Si–O_i(0) + e⁻ → Au_Si–O_i(-1)", "centre": "neutral", "energy_released_eV": {"HSE06": 0.43, "DD-r²SCAN": 0.43, "HISS": 0.55, "r²SCAN": 0.24}, "barrier_on_the_curves_eV": {"HSE06": 0.22, "DD-r²SCAN": 0.25, "HISS": 0.38, "r²SCAN": 0.04}, "Marcus's_barrier_eV": {"HSE06": 0.18, "DD-r²SCAN": 0.2, "HISS": 0.3, "r²SCAN": 0.04}, "emitted_light_eV": {"HSE06": 0.3, "DD-r²SCAN": 0.31, "HISS": 0.41, "r²SCAN": 0.13}, "its_width_at_0_K_eV": {"HSE06": 0.11, "DD-r²SCAN": 0.11, "HISS": 0.12, "r²SCAN": 0.1}, "absorbed_light_that_frees_the_carrier_eV": {"HSE06": 0.56, "DD-r²SCAN": 0.56, "HISS": 0.7, "r²SCAN": 0.34}, "doubts_on_the_cross_section": "In HSE06 the capture releases over three times its relaxation energy, where one vibration gives far too little, and other routes usually take over.", "direct_multiphonon_cross_section_at_300_K_cm²": {"HSE06": 6.4e-19, "DD-r²SCAN": 3.1e-19, "HISS": 1e-20, "r²SCAN": 7e-17}, "its_range_among_the_hybrids_in_decades": 1.8, "in_HSE06": {"coupling_eV_per_u½Å": 0.0021, "coupling_taken_at": "Au_Si–O_i(-1)", "Sommerfeld_factor_at_300_K": 1.0, "coefficient_at_300_K_cm³_per_s": 1.3e-11, "cross_section_cm²": {"150 K": 3.4e-20, "450 K": 3e-18}, "its_activation_energy_near_300_K_eV": 0.11}}, "hole_capture": {"reaction": "Au_Si–O_i(-1) + h⁺ → Au_Si–O_i(0)", "centre": "attractive", "energy_released_eV": {"HSE06": 0.71, "DD-r²SCAN": 0.71, "HISS": 0.87, "r²SCAN": 0.54}, "barrier_rests_on_an_extended_curve_in": "HSE06, DD-r²SCAN, HISS and r²SCAN", "barrier_on_the_curves_eV": {"HSE06": 0.75, "DD-r²SCAN": 0.86, "HISS": 0.93, "r²SCAN": "0.4 to 0.9, by where the extension begins"}, "Marcus's_barrier_eV": {"HSE06": 0.65, "DD-r²SCAN": 0.72, "HISS": 0.93, "r²SCAN": 0.45}, "emitted_light_eV": {"HSE06": 0.58, "DD-r²SCAN": 0.59, "HISS": 0.72, "r²SCAN": 0.43}, "its_width_at_0_K_eV": {"HSE06": 0.12, "DD-r²SCAN": 0.11, "HISS": 0.13, "r²SCAN": 0.1}, "absorbed_light_that_frees_the_carrier_eV": {"HSE06": 0.84, "DD-r²SCAN": 0.83, "HISS": 1.01, "r²SCAN": 0.64}, "doubts_on_the_cross_section": "In HSE06 the capture releases over three times its relaxation energy, where one vibration gives far too little, and other routes usually take over. An attractive centre often captures much faster through its hydrogen-like states.", "direct_multiphonon_cross_section_at_300_K_cm²": {"HSE06": 3.9e-22, "DD-r²SCAN": 4.9e-23, "HISS": 4e-24}, "its_range_among_the_hybrids_in_decades": 2.0, "in_HSE06": {"coupling_eV_per_u½Å": 0.017, "coupling_taken_at": "Au_Si–O_i(0)", "Sommerfeld_factor_at_300_K": 6.9, "coefficient_at_300_K_cm³_per_s": 6.1e-15, "cross_section_cm²": {"150 K": "under 1e-24", "450 K": 4.1e-20}, "its_activation_energy_near_300_K_eV": 0.31}}, "agreement_between_methods": {"the_level_lies": {"in the gap's upper half": "HSE06, DD-r²SCAN, HISS and r²SCAN"}, "the_lower_barrier_on_the_curves_is": {"the electron's": "HSE06, DD-r²SCAN and HISS"}, "the_electron's_capture_is": {"inverted": "HSE06, DD-r²SCAN, HISS and r²SCAN"}, "the_hole's_capture_is": {"inverted": "HSE06, DD-r²SCAN, HISS and r²SCAN"}, "range_of_λ_among_the_hybrids_as_percent_of_its_mean": 16}, "atoms_in_HSE06": {"orbital_that_takes_the_carrier": "By Löwdin's projections at x = 0.5 and one k-point, which can make like atoms differ, it has 24% on Si5 (mostly p), 24% on Si4 (mostly p) and 10% on Au1 (mostly d), and 12% on the half of the atoms that is furthest from the defect.", "bonds_and_near_distances_that_change_most_Å_from_0_to_-1": ["Si5–Au1 2.429 → 2.391", "Si6–Si4 2.359 → 2.322", "Si5–Si7 2.359 → 2.322", "Si4–Au1 2.429 → 2.391", "Si1–Au1 2.416 → 2.386", "Si8–Si7 2.365 → 2.336"], "columns": "atom | place at x = 0, in Å from the defect's middle | move to x = 1, in Å | moments at x = 0 and 1, in μB", "nearest_atoms": ["Au1 | 0.29 0.99 -0.99 | 0.07 -0.01 0.01 | 0.19 0.00", "O1 | -0.29 -0.99 0.99 | -0.03 -0.01 0.01 | 0.00 0.00", "Si1 | -1.45 -0.20 0.20 | 0.04 0.04 -0.04 | 0.02 0.00", "Si2 | 0.48 -2.01 2.01 | 0.00 0.01 -0.01 | 0.00 0.00", "Si3 | -1.34 2.21 -2.21 | 0.04 -0.05 0.05 | 0.02 0.00", "Si4 | 1.72 -0.56 -2.19 | -0.08 -0.04 -0.04 | 0.15 0.00", "Si5 | 1.72 2.19 0.56 | -0.07 0.05 0.04 | 0.15 0.00", "Si6 | 0.29 -1.85 -3.54 | 0.01 -0.05 -0.05 | 0.04 0.00", "Si7 | 0.29 3.54 1.85 | 0.01 0.06 0.05 | 0.04 0.00", "Si8 | 1.62 4.92 3.24 | 0.00 0.04 0.04 | 0.03 0.00"]}, "curves_in_HSE06": {"columns": "x | Q in u½Å | the cell's energy in eV above its own minimum, of Au_Si–O_i(0) | of Au_Si–O_i(-1). Brackets mark a point that the curve leaves out, as one charge's electrons are changing their state there or before it, and a dash one that wasn't obtained.", "points": ["-4.50 | -8.16 | 2.395 | –", "-3.26 | -5.91 | 1.389 | (2.063)", "-2.12 | -3.84 | 0.596 | 1.200", "-1.03 | -1.86 | 0.141 | 0.515", "0.00 | 0.00 | 0.000 | 0.126", "0.25 | 0.45 | 0.008 | 0.071", "0.50 | 0.91 | 0.033 | 0.032", "0.75 | 1.36 | 0.075 | 0.008", "1.00 | 1.81 | 0.132 | 0.000", "2.05 | 3.72 | 0.537 | 0.141", "3.17 | 5.75 | (1.015) | 0.600", "4.32 | 7.83 | – | 1.398", "5.53 | 10.03 | – | 2.598"]}, "host_crystal": {"primitive_cell_Å": ["0.0000 2.7221 -2.7221", "-2.7221 -2.7221 0.0000", "0.0000 2.7221 2.7221"], "supercell_matrix": [[-3, -6, -3], [-3, 0, 3], [-3, 0, -3]], "nearest_image_Å": 16.3, "means_over_directions_in_HSE06": {"optical_permittivity": 11.22, "static_permittivity": 11.2}, "masses_of_one_band_and_valley_in_HSE06": {"electron": {"density_of_states": 0.32, "harmonic_mean": 0.26}, "hole": {"density_of_states": 0.57, "harmonic_mean": 0.22}}}, "notes_on_the_results": {"notes_with_values_in_HSE06_unless_they_name_another_method": ["In r²SCAN the range of the hole's barrier includes an extension from a point at which two orbitals seem to mix, which tends to be too high."]}, "run_times": ["HSE06 relaxation and search for lower electronic states in our DFT code, 3 runs (217 atoms): 49 to 65 s each on one H100.", "HSE06 in our DFT code: both charges' relaxations, the points of both curves, and the searches for lower electronic states (217 atoms): 558 s on one H100.", "HSE06 relaxation of the perfect supercell, and band edges in the primitive cell, in our DFT code (216 atoms): 22 s on one H200.", "HSE06 electron–phonon couplings with the band edges in our DFT code (217 atoms): 618 s on one H100.", "DD-r²SCAN in our DFT code: both charges' relaxations, the points of both curves, and the searches for lower electronic states (217 atoms): 862 s on one H100.", "DD-r²SCAN relaxation of the perfect supercell, and band edges in the primitive cell, in our DFT code (216 atoms): 25 s on one H200.", "HISS in our DFT code: both charges' relaxations, the points of both curves, and the searches for lower electronic states (217 atoms): 653 s on one H100.", "HISS relaxation of the perfect supercell, and band edges in the primitive cell, in our DFT code (216 atoms): 36 s on one H200.", "r²SCAN in our DFT code: both charges' relaxations, the points of both curves, and the searches for lower electronic states (217 atoms): 5,258 s on 32 vCPUs (Intel Xeon 6975P-C).", "r²SCAN relaxation of the perfect supercell, and band edges in the primitive cell, in our DFT code (216 atoms): 52 s on 32 vCPUs (AMD EPYC)."]}